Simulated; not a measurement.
{"formula": "K2CuNbS4", "space_group": "Fddd", "property": "relaxed structure and ground state", "method": {"name": "rev-vdW-DF2", "program": "VASP 6.6.1", "in_general": "The crystal is relaxed with density functional theory in VASP, a plane-wave PAW code, using rev-vdW-DF2, a nonlocal van der Waals functional, with spin. DFT starts from a learned potential's guess (PET-MAD or PET-OMat) where that lies near the starting structure, and from the starting structure too where the guess goes far. A few collinear magnetic orders are tried wherever a moment survives, and the relaxation keeps the starting symmetry unless such an order lowers it. All this is at 0 K, for perfectly ordered crystals, without zero-point energy, spin–orbit coupling or a Hubbard U. VASP gives the energies, forces and stresses, and our own optimiser moves the atoms and the cell, with the stress corrected for the finite cutoff."}, "values": {"volume_Å3_per_atom": 25.74, "density_g_per_cm3": 2.93, "formation_energy_eV_per_atom": -1.11, "band_gap_eV": 1.96, "least_direct_gap_eV": 2.15, "magnetic_order": "none"}, "structure": {"origin_choice": 2, "cell": {"a": 5.544, "b": 12.987, "c": 22.879}, "sites": [["K", "16g", 0.125, 0.125, 0.446], ["Cu", "8a", 0.125, 0.125, 0.125], ["Nb", "8b", 0.125, 0.125, 0.625], ["S", "32h", 0.1182, 0.2726, 0.9317]], "relaxed_in": "rev-vdW-DF2", "starting_structure": "a measured one from the Crystallography Open Database", "before_relaxation": {"space_group": "Fddd", "origin_choice": 2, "cell": {"a": 5.585, "b": 13.132, "c": 23.126}, "sites": [["K", "16g", 0.125, 0.125, 0.4465], ["Cu", "8a", 0.125, 0.125, 0.125], ["Nb", "8b", 0.125, 0.125, 0.625], ["S", "32h", 0.1139, 0.274, 0.931]]}}, "measured": ["Measured at an unlisted temperature: a = 5.585 Å, b = 13.132 Å and c = 23.126 Å (Zeitschrift für Kristallographie 211, 931, 1996; COD 8103944). The relaxed volume is 2.9% smaller. In the measured cell, the relaxed fractional coordinates put every atom within 0.04 Å of its measured place."], "notes_on_the_results": {"notes": ["Relaxed K₂CuNbS₄: space group Fddd, 16 atoms in the primitive cell, 25.74 Å³ per atom, 2.93 g/cm³", "Neighbours: K has 8 S at 3.36 to 3.49 Å. Cu has 4 S at 2.34 Å and 2 Nb at 2.77 Å [CuS₄ tetrahedron, angles 105 to 113°]. Nb has 4 S at 2.30 Å and 2 Cu at 2.77 Å [NbS₄ tetrahedron]. S has 1 Nb at 2.30 Å, 1 Cu at 2.34 Å (Nb–S–Cu 73°) and 4 K at 3.36 to 3.49 Å. The shortest K–Cu distance is 3.89 Å and K–Nb 3.89 Å.", "Formation energy: −1.110 eV per atom, from bcc K (space group Im-3m), fcc Cu (space group Fm-3m), bcc Nb (space group Im-3m) and orthorhombic S₈ (space group Fddd).", "Magnetism: no moments survive from a start with parallel spins.", "Band gap (rev-vdW-DF2): 1.96 eV, indirect, from a point near k = (0.47, 0, 0) to a point near k = (0, 0, 0.67). The least direct gap is 2.15 eV, at a point near k = (0.47, 0, 0). Here k is in the reciprocal axes of the conventional cell."]}, "run_times": {"this_calculation": ["VASP, rev-vdW-DF2 single point, 2 runs (16 atoms): 59 s (15 k-points, spin-polarised, light settings) and 3.7 min (81 k-points) on 32 vCPUs (AMD EPYC).", "The learned potential PET-OMat, finite-difference Hessian to precondition DFT's relaxation (16 atoms): 10 s on 4 vCPUs (AMD EPYC).", "VASP, rev-vdW-DF2 relaxation (16 atoms, 15 k-points, 5 steps): 24 min on 32 vCPUs (AMD EPYC).", "VASP, rev-vdW-DF2 single point with band energies (16 atoms, 20 k-points, bands at 85 k-points): 2.8 min on 32 vCPUs (AMD EPYC).", "Together these used 17 vCPU-hours."]}}